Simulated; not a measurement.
{"formula": "Hf5TaRu4", "space_group": "P4/mmm", "property": "Mössbauer parameters", "of": {"nucleus": "99Ru"}, "method": {"name": "r²SCAN", "program": "dft", "known_error": "In our tests its isomer shifts missed 11 measured ones by 0.06 mm/s on average, of a range of 1.9."}, "notes": ["The parameters are for atoms at rest. Velocities are for the γ ray of 89.4 keV. The coupling is eQVzz, for the excited level's tabulated quadrupole moment Q of +231 mb (Stone, IAEA, INDC(NDS)-0833, 2021). A site's number counts its element's sites in the structure's order.", "The isomer shift is against Ru metal, from the density at the nucleus by a straight line that is fitted to the measured shifts of 11 sites. Four of those are complex ions, which we calculated in salts of our own choice. We haven't compared this nucleus's calculated couplings with measured ones.", "Spin–orbit coupling is left out, which can move the gradients at and beside Hf and Ta. In our tests it moved some heavy elements' by next to nothing, and Bi's in Bi₂Se₃ by over half."], "caution": "Some of these results are doubtful; see the notes after them.", "values": {"sites": {"Ru1": {"isomer_shift_mm_per_s": -0.09, "quadrupole_coupling_mm_per_s": -0.03}, "Ru2": {"isomer_shift_mm_per_s": -0.08, "quadrupole_coupling_mm_per_s": -0.04, "Vzz_1e21_V_per_m2": -0.57, "asymmetry": 0, "Vzz_axis": "along c"}}, "mean_isomer_shift_mm_per_s": -0.09}, "structure": {"cell": {"a": 3.229, "c": 16.746}, "sites": [["Hf", "1a", 0, 0, 0], ["Hf", "2g", 0, 0, 0.1936], ["Hf", "2g", 0, 0, 0.3863], ["Ta", "1d", 0.5, 0.5, 0.5], ["Ru", "2h", 0.5, 0.5, 0.0963], ["Ru", "2h", 0.5, 0.5, 0.2886]], "relaxed_in": "r²SCAN", "starting_structure": "a calculated one from the Alexandria database"}, "ground_state": {"method": "r²SCAN", "program": "dft", "energy_above_hull_meV_per_atom": 29, "magnetic_order": "none"}, "notes_on_the_results": {"notes": ["At Ru1, a coarser mesh of k-points changes the quadrupole coupling by 0.01 mm/s.", "So its gradient, in 10²¹ V/m², isn't given as a value: Vzz = −0.40 along c and η = 0.", "By Löwdin's projections, Ru1's d orbitals hold 7.42 electrons, and dxy + dx²−y² − (dxz + dyz)/2 − dz² is 0.00, with z along the axis of Vzz; Ru2's d orbitals hold 7.42 electrons, and dxy + dx²−y² − (dxz + dyz)/2 − dz² is 0.00, with z along the axis of Vzz. These counts move charge from anions to cations, so they compare only between sites with like neighbours, and to about 0.03 electron. A positive imbalance makes Vzz more positive, but uneven p orbitals, which aren't counted, often outweigh it."]}, "run_times": {"this_property": ["r²SCAN single point with electric field gradients, 2 runs (10 atoms): 9 s (1,176 k-points) and 49 s (2,352 k-points) on 16 vCPUs.", "r²SCAN single point (10 atoms, 484 k-points): 78 s on 4 vCPUs (Intel Xeon).", "Together these used 21 vCPU-minutes."]}}